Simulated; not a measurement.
{"formula": "In5S5Cl", "space_group": "P2_1/m", "property": "relaxed structure and formation energy", "method": {"name": "r²SCAN", "program": "dft", "known_error": "On compounds other than oxides and halides in our tests, it missed measured formation enthalpies by 0.06 eV per atom and volumes by 1.6% on average. Its competing phases and elements may have used any of our builds. Put on one zero, their energies agreed within 0.13 meV per atom in nine of ten, but about one magnetic run in fifty ended in another state."}, "notes": ["A learned potential took the relaxation's first steps, and DFT finished it. No distortion of lower symmetry was looked for, except any that an order of spins or orbitals brings, so the crystal may be unstable against one.", "The hull is built from a list of measured and predicted phases of these elements, in the same method. Most of those were relaxed by a learned potential and then loosely by DFT, which in a few left the potential's cell as it was.", "A label such as In1 counts that element's sites, in the structure's order.", "The gap in r²SCAN is typically 20 to 30% too narrow, by our tests."], "values": {"formation_energy_eV_per_atom": -0.794, "energy_above_hull_meV_per_atom": 7, "cohesive_energy_eV_per_atom": 3.35, "band_gap_eV": 1.53, "gap_is_direct": false, "least_direct_gap_eV": 1.62, "density_g_per_cm3": 4.76, "volume_Å3_per_atom": 24.42, "magnetic_order": "none", "dimensions_of_bonding": 3, "is_polar": false, "nearest_neighbours_Å": {"In–S": 2.52, "In–Cl": 2.78}, "neighbours": {"In1 and In5": "3 S at 2.52 to 2.59 Å and 1 In at 2.76 Å [InS₃, with angles of 91, 97, 99 and 101°]", "In2": "4 S (1 at 2.55, 2 at 2.57 and 1 at 2.59 Å) and 2 Cl at 2.78 Å [InS₄Cl₂ octahedron, angles 83 to 101°]", "In3": "5 S (1 at 3.16, 2 at 3.17 and 2 at 3.55 Å) and 3 Cl (2 at 3.23 and 1 at 3.46 Å) [1 more S at 4.10 Å]", "In4": "6 S at 2.62 to 2.67 Å [InS₆ octahedron, angles 84 to 97°]", "S1": "4 In (2 at 2.57, 1 at 2.59 and 1 at 3.16 Å)", "S2": "3 In (1 at 2.52 and 2 at 2.62 Å)", "S3": "5 In (2 at 2.54, 1 at 2.55 and 2 at 3.55 Å)", "S4": "4 In (1 at 2.55, 1 at 2.65 and 2 at 2.67 Å)", "S5": "5 In (2 at 2.59, 1 at 2.63 and 2 at 3.17 Å)", "Cl": "4 In (2 at 2.78 and 2 at 3.23 Å, the nearest two 90° apart)"}, "lowest_mixture_of_other_formulas": [{"formula": "InS", "space_group": "P6_3/mmc", "share_of_atoms": 0.727, "formation_energy_eV_per_atom": -0.707, "structure_is_by_analogy": true}, {"formula": "InSCl", "space_group": "P2_1/c", "share_of_atoms": 0.273, "formation_energy_eV_per_atom": -1.052, "structure_is_from": "Alexandria"}], "energy_above_that_mixture_meV_per_atom": 7}, "measured": ["Measured at an unlisted temperature: a = 8.927 Å, b = 3.906 Å, c = 14.951 Å and β = 93.48° (Deiseroth et al., Zeitschrift für anorganische und allgemeine Chemie 630, 2319, 2004; COD 1536318). The relaxed volume is 3.3% larger. In the measured cell, the relaxed fractional coordinates put every atom within 0.15 Å of its measured place.", "Measured: volume 23.65 Å³/atom (diffraction)."], "structure": {"cell": {"a": 8.979, "b": 3.932, "c": 15.253, "beta": 93.8}, "sites": [["In", "2e", 0.0429, 0.25, 0.1445], ["In", "2e", 0.1365, 0.25, 0.5635], ["In", "2e", 0.3665, 0.25, 0.3428], ["In", "2e", 0.6569, 0.25, 0.9457], ["In", "2e", 0.7622, 0.25, 0.2089], ["S", "2e", 0.0344, 0.25, 0.4005], ["S", "2e", 0.1665, 0.25, 1.0008], ["S", "2e", 0.3175, 0.25, 0.6998], ["S", "2e", 0.5348, 0.25, 0.0991], ["S", "2e", 0.791, 0.25, 0.7977], ["Cl", "2e", 0.673, 0.25, 0.4925]], "relaxed_in": "r²SCAN", "before_relaxation": {"source": "a measured one from the Crystallography Open Database", "space_group": "P2_1/m", "cell": {"a": 8.927, "b": 3.906, "c": 14.951, "beta": 93.48}, "sites": [["In", "2e", 0.0423, 0.25, 0.1435], ["In", "2e", 0.1344, 0.25, 0.5637], ["In", "2e", 0.3829, 0.25, 0.3425], ["In", "2e", 0.6575, 0.25, 0.9455], ["In", "2e", 0.764, 0.25, 0.2086], ["S", "2e", 0.0325, 0.25, 0.3976], ["S", "2e", 0.1658, 0.25, 0.9976], ["S", "2e", 0.3182, 0.25, 0.7002], ["S", "2e", 0.533, 0.25, 0.1006], ["S", "2e", 0.7917, 0.25, 0.7984], ["Cl", "2e", 0.6732, 0.25, 0.4945]]}}, "notes_on_the_results": {"notes": ["Through its 3 to 6 S and 0 to 3 Cl, each In shares faces with 0 to 3 In, edges with 1 to 6 In, and corners with 4 to 10 In.", "The formation energy is relative to tetragonal In, orthorhombic S₈ and Cl₂ molecules.", "The InS in the mixture lies 5 meV per atom below a measured form, which is in space group Pnnm (COD 1540925).", "Another structure of this formula, one built by analogy with a form of In₅S₅Br, in space group Pmn2_1, lies 3 meV per atom below the crystal, which counts as a tie, and has nearly the same volume.", "The relaxed crystal is itself among the listed phases, one from the Materials Project, and the Materials Project or the COD lists a sample in its space group.", "No moments survive from a start with parallel spins.", "The band gap is indirect, from a point near k = (0.16, 0, 0.15) to a point near k = (0.3, 0, −0.3). At their nearest, the two edges' k-points lie 0.20 Å⁻¹ apart. The least direct gap lies at a point near k = (0.16, 0, 0.32). Here k is in the reciprocal axes of the conventional cell."]}, "run_times": {"relaxation_and_ground_state": ["r²SCAN single point (22 atoms, 20 k-points, spin-polarised): 27 s on 4 vCPUs (AMD EPYC).", "r²SCAN relaxation, 2 runs (22 atoms): 18 s (80 k-points, 2 steps) and 24 s (20 k-points, 9 steps) on 16 vCPUs (AMD EPYC).", "r²SCAN single point with band energies, 2 runs (22 atoms, 20 k-points): 13 s (bands at 37 k-points) and 18 s (bands at 54 k-points) on 16 vCPUs (AMD EPYC).", "r²SCAN single point with band energies, 2 runs (22 atoms, 20 k-points, bands at 11 k-points): 20 to 29 s each on 4 vCPUs (AMD EPYC).", "Together these used 25 vCPU-minutes."]}}